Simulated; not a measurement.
{"formula": "C11H12Cl2N2S2", "space_group": "Fdd2", "property": "orbital make-up of the electronic states", "method": {"name": "r²SCAN+rVV10, with Löwdin's projections of the states", "program": "our DFT code", "known_error": "In our tests on 61 crystals, our DFT code and VASP agreed within 0.05 eV on a centre and 1 point on a share nine times in ten, but another choice of orbitals often changes a share by 10 to 60% of itself, and typically moves a centre by 0.1 eV, or by 0.3 for an early metal's d and 0.7 for a metal's p."}, "notes": ["Our DFT code projects the states on free atoms' orbitals, made orthogonal by Löwdin's method, and our own script averages over energy, so counts and shares are approximate.", "A shell's centre is the mean energy of the middle 80% of its filled states, over all its element's atoms, and its marks are the means around their 10% and 90% points. Its count includes its share of the bonds, so a formally empty shell has one too.", "Energies are from the valence-band top, and states are counted down to −12 eV. A shell may have gaps between its marks, so its centre is a mean and needn't be a level. Weight in a distant band can pull a mark far out, and the centre too.", "The shares of the highest filled and the lowest empty state are means over any states that are degenerate with them. Those within 0.3 eV can differ, since a flatter band nearby can outweigh that state.", "The rest of the states lies in shells that aren't named, such as most elements' outer s, or in no orbital, as between the atoms.", "The remaining notes are on the crystal's structure and ground state.", "In a crystal of molecules, the gap in r²SCAN+rVV10 was typically 35 to 45% narrower than by G₀W₀ in our tests."], "caution": "Some of these results are doubtful; see the notes after them.", "structure": {"cell": {"a": 17.205, "b": 18.915, "c": 7.837}, "sites": [["C", "8a", 0, 0, 0], ["C", "16b", 0.0193, 0.1494, 0.8444], ["C", "16b", 0.0253, 0.2181, 0.7881], ["C", "16b", 0.0821, 0.1031, 0.8195], ["C", "16b", 0.099, 0.4474, 0.9331], ["C", "16b", 0.1009, 0.379, 0.9883], ["H", "16b", 0.0113, 0.4542, 0.5812], ["H", "16b", 0.0205, 0.2429, 0.3033], ["H", "16b", 0.0345, 0.3665, 0.4057], ["H", "16b", 0.0497, 0.4698, 0.8676], ["H", "16b", 0.0499, 0.3467, 0.9674], ["H", "16b", 0.0975, 0.2921, 0.6651], ["N", "16b", 0.0901, 0.2405, 0.7084], ["S", "16b", 0.0877, 0.0153, 0.8799], ["Cl", "16b", 0.0839, 0.1203, 0.3031]], "relaxed_in": "r²SCAN+rVV10", "starting_structure": "a measured one from the Crystallography Open Database"}, "values": {"filled_shells": {"C 2p": {"electrons_per_atom": 2.8, "centre_eV": -5.35, "lower_mark_eV": -9.7, "upper_mark_eV": -1.7}, "H 1s": {"electrons_per_atom": 0.6, "centre_eV": -6.37, "lower_mark_eV": -10.2, "upper_mark_eV": -3.8}, "N 2p": {"electrons_per_atom": 3.4, "centre_eV": -6.85, "lower_mark_eV": -11.0, "upper_mark_eV": -2.4}, "S 3p": {"electrons_per_atom": 3.8, "centre_eV": -2.75, "lower_mark_eV": -6.6, "upper_mark_eV": -0.2}, "Cl 3p": {"electrons_per_atom": 5.7, "centre_eV": -0.57, "lower_mark_eV": -1.0, "upper_mark_eV": -0.3}}, "shares_within_0.3_eV_of_the_valence_band_top_percent": {"S 3p": 49, "Cl 3p": 29, "C 2p": 15, "N 2p": 5, "the rest": 1}, "shares_within_0.3_eV_of_the_conduction_band_bottom_percent": {"C 2p": 66, "N 2p": 19, "S 3p": 9, "H 1s": 1, "the rest": 5}, "shares_of_the_highest_filled_state_percent": {"S 3p": 45, "Cl 3p": 32, "C 2p": 17, "N 2p": 5, "the rest": 1}, "shares_of_the_lowest_empty_state_percent": {"C 2p": 68, "N 2p": 19, "S 3p": 7, "the rest": 6}}, "ground_state": {"method": "r²SCAN+rVV10", "program": "our DFT code", "energy_above_hull_meV_per_atom": 206, "magnetic_order": "none"}, "notes_on_the_results": {"notes": ["What a shell has below the lowest energy that is counted, as in the 2s bands of N, O and F, is left out, so its count can be short. That limit may run through a band here, so the marks and centres of H 1s and N 2p may depend on it."]}, "run_times": {"this_property": ["Our DFT code, r²SCAN+rVV10 single point with density of states (58 atoms, 4×4×4 k-mesh, 9×9×9 k-mesh for the density of states): 2.6 min on 16 vCPUs (AMD EPYC)."]}}